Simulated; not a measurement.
{"series": "A radical breaks one of a surface atom's bonds (the etchant: X; the surface: Si(100)-(2×1), with one X on each dimer atom; the site: 1; the bond: to *Si (a back bond); the atom's end groups: X₃; the atom's bonds to the solid: 1; the atom that the radical attacks: the reacting one; the earlier steps: 2 × X₂; the atom's replaced neighbours: 1 Ge)", "what_changes": "the halogen X", "about": "These values are gathered from the members' own records, and the series may have further members that aren't given here. A pair of members is compared in the methods that have both. The methods disagree on it if two put it in opposite orders, each by more than any stated margin, and it's otherwise too close to tell if one is within that margin. Signs are counted likewise. A percentage is null where the mean size is within the margin. Agreement between methods doesn't show that they're right.", "quantities": [{"quantity": "the largest rise on the whole way from the reactants to the products, any desorption included, in eV", "methods_and_checks": [{"for": ["F"], "about": "Plane-wave PAW DFT on slabs in the DFT code, with no zero-point terms. A learned potential proposed the structures, r²SCAN+rVV10 converged them, and any other method is a single point on those. For five abstractions of H from silanes and germane by H or Br atoms in the gas, whose measured activation energies are 0.03 to 0.22 eV, r²SCAN+rVV10 and HSE06-D3(BJ) gave no barrier, and CCSD(T) on r²SCAN+rVV10's paths was 67% too low, so all missed our mark. The highest step of one atom's removal didn't predict the measured activation energies of eight whole etches of Si and SiO₂, and missed our mark. Three of those, all by halogens or their atoms, had a stage for which no path to a stable product was found, and the other five were off by 0.8 eV on average (about 80%). RPBE has no dispersion term, so can put a state that dispersion binds, as it does a large adsorbed molecule, far too high. The methods' agreement is therefore also counted without it."}, {"for": ["Cl"], "about": "Plane-wave PAW DFT on slabs in the DFT code, with no zero-point terms. A learned potential proposed the structures, r²SCAN+rVV10 converged them, and any other method is a single point on those. For five abstractions of H from silanes and germane by H or Br atoms in the gas, whose measured activation energies are 0.03 to 0.22 eV, r²SCAN+rVV10 and HSE06-D3(BJ) gave no barrier, and CCSD(T) on r²SCAN+rVV10's paths was 67% too low, so all missed our mark. The highest step of one atom's removal didn't predict the measured activation energies of eight whole etches of Si and SiO₂, and missed our mark. Three of those, all by halogens or their atoms, had a stage for which no path to a stable product was found, and the other five were off by 0.8 eV on average (about 80%). RPBE has no dispersion term, so can put a state that dispersion binds, as it does a large adsorbed molecule, far too high. The methods' agreement is therefore also counted without it. A value “on a cluster” is a hybrid's on the slab, corrected to the named method on a cluster that is cut from it, and so isn't independent of that hybrid's."}], "members": [{"member": "F", "note": "No saddle was found. Its own record lists a doubt. Earlier steps left its group in a pit, and the value includes the relief of any strain there.", "r²SCAN+rVV10": 0.53, "HSE06-D3(BJ)": 0.43, "rev-vdW-DF2": 0.37, "RPBE": 0.0}, {"member": "Cl", "note": "Its own record lists a doubt. Earlier steps left its group in a pit, and the value includes the relief of any strain there. Its layer is crowded, and the value includes that strain or its relief.", "r²SCAN+rVV10": 0.49, "HSE06-D3(BJ)": 0.68, "rev-vdW-DF2": 0.4, "RPBE": 0.51, "ωB97M-V on a cluster": 0.75}], "agreement": {"margin": 0.03, "all methods but RPBE and ωB97M-V on a cluster": {"on_each_member's_sign": {"agree": 2, "disagree": 0}, "on_each_pair's_order": {"agree": 0, "disagree": 1}}, "all methods": {"on_each_member's_sign": {"agree": 1, "disagree": 0, "too_close_to_tell": 1}, "on_each_pair's_order": {"agree": 0, "disagree": 1}}, "HSE06-D3(BJ) against r²SCAN+rVV10": {"on_each_member's_sign": {"agree": 2, "disagree": 0}, "on_each_pair's_order": {"agree": 0, "disagree": 1}, "mean_difference": 0.045, "mean_absolute_difference_as_percent_of_the_mean_size": 28.4, "mean_absolute_difference_in_changes_between_members_as_percent_of_their_mean_size": 725.0}, "rev-vdW-DF2 against r²SCAN+rVV10": {"on_each_member's_sign": {"agree": 2, "disagree": 0}, "on_each_pair's_order": {"agree": 0, "disagree": 0, "too_close_to_tell": 1}, "mean_difference": -0.125, "mean_absolute_difference_as_percent_of_the_mean_size": 24.5, "mean_absolute_difference_in_changes_between_members_as_percent_of_their_mean_size": 175.0}, "RPBE against r²SCAN+rVV10": {"on_each_member's_sign": {"agree": 1, "disagree": 0, "too_close_to_tell": 1}, "on_each_pair's_order": {"agree": 0, "disagree": 1}, "mean_difference": -0.255, "mean_absolute_difference_as_percent_of_the_mean_size": 53.9, "mean_absolute_difference_in_changes_between_members_as_percent_of_their_mean_size": 1375.0}}}, {"quantity": "the reaction energy, in eV", "methods_and_checks": [{"for": ["F"], "about": "Plane-wave PAW DFT on slabs in the DFT code, with no zero-point terms. A learned potential proposed the structures, r²SCAN+rVV10 converged them, and any other method is a single point on those. For five abstractions of H from silanes and germane by H or Br atoms in the gas, whose measured activation energies are 0.03 to 0.22 eV, r²SCAN+rVV10 and HSE06-D3(BJ) gave no barrier, and CCSD(T) on r²SCAN+rVV10's paths was 67% too low, so all missed our mark. The highest step of one atom's removal didn't predict the measured activation energies of eight whole etches of Si and SiO₂, and missed our mark. Three of those, all by halogens or their atoms, had a stage for which no path to a stable product was found, and the other five were off by 0.8 eV on average (about 80%). RPBE has no dispersion term, so can put a state that dispersion binds, as it does a large adsorbed molecule, far too high. The methods' agreement is therefore also counted without it."}, {"for": ["Cl"], "about": "Plane-wave PAW DFT on slabs in the DFT code, with no zero-point terms. A learned potential proposed the structures, r²SCAN+rVV10 converged them, and any other method is a single point on those. For five abstractions of H from silanes and germane by H or Br atoms in the gas, whose measured activation energies are 0.03 to 0.22 eV, r²SCAN+rVV10 and HSE06-D3(BJ) gave no barrier, and CCSD(T) on r²SCAN+rVV10's paths was 67% too low, so all missed our mark. The highest step of one atom's removal didn't predict the measured activation energies of eight whole etches of Si and SiO₂, and missed our mark. Three of those, all by halogens or their atoms, had a stage for which no path to a stable product was found, and the other five were off by 0.8 eV on average (about 80%). RPBE has no dispersion term, so can put a state that dispersion binds, as it does a large adsorbed molecule, far too high. The methods' agreement is therefore also counted without it. A value “on a cluster” is a hybrid's on the slab, corrected to the named method on a cluster that is cut from it, and so isn't independent of that hybrid's."}], "members": [{"member": "F", "note": "Its own record lists a doubt. Earlier steps left its group in a pit, and the value includes the relief of any strain there.", "r²SCAN+rVV10": -4.18, "HSE06-D3(BJ)": -4.11, "rev-vdW-DF2": -4.43, "RPBE": -5.01}, {"member": "Cl", "note": "Its own record lists a doubt. Earlier steps left its group in a pit, and the value includes the relief of any strain there. Its layer is crowded, and the value includes that strain or its relief.", "r²SCAN+rVV10": -4.45, "HSE06-D3(BJ)": -4.16, "rev-vdW-DF2": -4.24, "RPBE": -5.92, "ωB97M-V on a cluster": -4.19}], "agreement": {"margin": 0.03, "all methods but RPBE and ωB97M-V on a cluster": {"on_each_member's_sign": {"agree": 2, "disagree": 0}, "on_each_pair's_order": {"agree": 0, "disagree": 1}}, "all methods": {"on_each_member's_sign": {"agree": 2, "disagree": 0}, "on_each_pair's_order": {"agree": 0, "disagree": 1}}, "HSE06-D3(BJ) against r²SCAN+rVV10": {"on_each_member's_sign": {"agree": 2, "disagree": 0}, "on_each_pair's_order": {"agree": 1, "disagree": 0}, "mean_difference": 0.18, "mean_absolute_difference_as_percent_of_the_mean_size": 4.2, "mean_absolute_difference_in_changes_between_members_as_percent_of_their_mean_size": 81.5}, "rev-vdW-DF2 against r²SCAN+rVV10": {"on_each_member's_sign": {"agree": 2, "disagree": 0}, "on_each_pair's_order": {"agree": 0, "disagree": 1}, "mean_difference": -0.02, "mean_absolute_difference_as_percent_of_the_mean_size": 5.3, "mean_absolute_difference_in_changes_between_members_as_percent_of_their_mean_size": 170.4}, "RPBE against r²SCAN+rVV10": {"on_each_member's_sign": {"agree": 2, "disagree": 0}, "on_each_pair's_order": {"agree": 1, "disagree": 0}, "mean_difference": -1.15, "mean_absolute_difference_as_percent_of_the_mean_size": 26.7, "mean_absolute_difference_in_changes_between_members_as_percent_of_their_mean_size": 237.0}}}]}